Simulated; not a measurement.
{"formula": "Sr8InBi5", "space_group": "I-4", "property": "plasma frequency and Fermi velocity", "method": {"name": "r²SCAN+rVV10", "program": "The DFT code and BoltzTraP2 26.3.1", "known_error": "In our tests on 28 metals, its plasma frequencies missed the measured ones by 13% in the median and were mostly too high, most of all in the magnets Fe and FeSn, at 1.7 and 2.6 times the measured."}, "notes": ["BoltzTraP2 interpolated the bands from 75 irreducible k-points. The sums over the Fermi surface are at 300 K, without spin–orbit coupling. The plasma frequency is Drude's, unscreened. All electrons are taken to have one mean free path λ, which isn't calculated. Correlations that make electrons heavier are left out.", "These are the figures of the magnetic order that is given, and can change much with that order.", "The remaining notes are on the crystal's structure and ground state.", "r²SCAN+rVV10 can give a metal moments that are too large, or that the real one lacks, and can choose the wrong order."], "structure": {"cell": {"a": 10.161, "c": 10.093}, "sites": [["Sr", "8g", 0.0749, 0.1838, 0.3131], ["Sr", "8g", 0.0739, 0.3327, 0.9499], ["In", "2a", 0, 0, 0], ["Bi", "2c", 0, 0.5, 0.25], ["Bi", "8g", 0.131, 0.2505, 0.6324]], "relaxed_in": "r²SCAN+rVV10", "starting_structure": "a calculated one from the Alexandria database"}, "values": {"plasma_frequency_eV": 1.14, "rms_fermi_velocity_1e5_m_per_s": 2.26, "resistivity_times_mean_free_path_1e-16_ohm_m2": 99.0, "lowest_plasma_frequency_eV": 1.04, "highest_plasma_frequency_eV": 1.19, "resistivity_times_mean_free_path_along_best_axis_1e-16_ohm_m2": 91.6, "resistivity_times_mean_free_path_along_worst_axis_1e-16_ohm_m2": 118, "spin_polarisation_of_current_percent": 100}, "ground_state": {"method": "r²SCAN+rVV10", "program": "dft", "energy_above_hull_meV_per_atom": 70, "magnetic_order": "ferromagnetic"}, "notes_on_the_results": {"notes": ["The plasma frequency is 1.19 eV in the ab plane and 1.04 along c, with a root mean square of 1.14.", "The resistivity times λ is 91.6 × 10⁻¹⁶ Ω m² in the ab plane and 118 along c, with a harmonic mean of 99.0.", "The mean plasma frequency is 1.14 eV for the majority spin and 0.00 eV for the minority spin, which add in squares. In these sums the two spins have 0.36 and 0.00 states per eV and atom. With one relaxation time, the current's spin polarisation is 100%, in favour of the majority spin."]}, "run_times": {"this_property": ["r²SCAN+rVV10 single point with band energies, 3 runs (14 atoms, 256 k-points, spin-polarised): from 75 s (bands at 32 k-points) to 2.3 min (bands at 320 k-points) on 16 vCPUs, summing to 5.2 min.", "BoltzTraP2, band interpolation and Boltzmann transport, 2 runs (14 atoms, 8 bands): 2 s (32 irreducible k-points) and 2 s (75 irreducible k-points) on 4 vCPUs (Intel Xeon).", "Together these used 84 vCPU-minutes."]}}